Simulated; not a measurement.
{"series": "Responses to fields and strains: ZrO2 with n Cd on cation sites and n anion vacancies, in a cell of 32 formula units, stress-free", "what_changes": "the number n", "about": "These values are gathered from the members' own records, and the series may have further members that aren't given here. A pair of members is compared in the methods that have both. The methods disagree on it if two put it in opposite orders, each by more than any stated margin, and it's otherwise too close to tell if one is within that margin. Signs are counted likewise. A percentage is null where the mean size is within the margin. Agreement between methods doesn't show that they're right.", "quantities": [{"quantity": "the polar phase's mean static permittivity", "methods_and_checks": ["DFT, for one domain at 0 K, from structures that the learned potential PET-MAD proposed. Each functional has its own relaxations. Against measurements, the static permittivity of stress-free cells in r²SCAN+rVV10 had errors of −31 to +145% (8 values) in HfO2 and its alloys and −11 to +27% (6 values) in ZrO2 and its alloys."], "members": [{"member": "n = 0 (Zr32O64)", "r²SCAN+rVV10": 25.0, "r²SCAN": 25.8, "PBEsol": 26.4, "LDA": 24.5, "HSE06": 24.8}, {"member": "n = 1 (Zr31CdO63)", "r²SCAN+rVV10": 24.9, "r²SCAN": 25.7, "PBEsol": 26.2, "LDA": 24.5, "HSE06": 24.7}, {"member": "n = 2 (Zr30Cd2O62)", "r²SCAN+rVV10": 24.5, "r²SCAN": 25.3, "PBEsol": 25.8, "LDA": 24.4, "HSE06": 24.4}, {"member": "n = 3 (Zr29Cd3O61)", "note": "In every method the polar cell lies 30 to 31% of the way from the pure phase to the tetragonal phase, so its piezoelectric constants can be far from an undistorted one's. The polar phase's ions don't respond linearly to fields of ±1 MV/cm in r²SCAN+rVV10, so its linear values may hold only for much smaller ones.", "r²SCAN+rVV10": 32.7, "r²SCAN": 31.2, "PBEsol": 33.3, "HSE06": 29.6}], "agreement": {"margin": 0.3, "all methods": {"on_each_member's_sign": {"agree": 4, "disagree": 0}, "on_each_pair's_order": {"agree": 3, "disagree": 0, "too_close_to_tell": 3}}, "r²SCAN against r²SCAN+rVV10": {"on_each_member's_sign": {"agree": 4, "disagree": 0}, "on_each_pair's_order": {"agree": 5, "disagree": 0, "too_close_to_tell": 1}, "mean_difference": 0.225, "mean_absolute_difference_as_percent_of_the_mean_size": 3.6, "mean_absolute_difference_in_changes_between_members_as_percent_of_their_mean_size": 27.9}, "PBEsol against r²SCAN+rVV10": {"on_each_member's_sign": {"agree": 4, "disagree": 0}, "on_each_pair's_order": {"agree": 5, "disagree": 0, "too_close_to_tell": 1}, "mean_difference": 1.15, "mean_absolute_difference_as_percent_of_the_mean_size": 4.3, "mean_absolute_difference_in_changes_between_members_as_percent_of_their_mean_size": 9.7}, "HSE06 against r²SCAN+rVV10": {"on_each_member's_sign": {"agree": 4, "disagree": 0}, "on_each_pair's_order": {"agree": 4, "disagree": 0, "too_close_to_tell": 2}, "mean_difference": -0.9, "mean_absolute_difference_as_percent_of_the_mean_size": 3.4, "mean_absolute_difference_in_changes_between_members_as_percent_of_their_mean_size": 36.4}, "LDA against r²SCAN+rVV10": {"on_each_member's_sign": {"agree": 3, "disagree": 0}, "on_each_pair's_order": {"agree": 0, "disagree": 0, "too_close_to_tell": 3}, "mean_difference": -0.333, "mean_absolute_difference_as_percent_of_the_mean_size": 1.3, "mean_absolute_difference_in_changes_between_members_as_percent_of_their_mean_size": 80.0}}}, {"quantity": "the polar phase's e33, in C/m²", "methods_and_checks": ["DFT, for one domain at 0 K, from structures that the learned potential PET-MAD proposed. Each functional has its own relaxations. Signs are for an axis along the polarisation, as counted from the fluorite structure. This quantity wasn't checked against measurements in HfO2 or ZrO2."], "members": [{"member": "n = 0 (Zr32O64)", "r²SCAN+rVV10": -1.66, "r²SCAN": -1.48, "PBEsol": -1.56, "LDA": -1.78, "HSE06": -1.41}, {"member": "n = 1 (Zr31CdO63)", "r²SCAN+rVV10": -1.46, "PBEsol": -1.36, "LDA": -1.59, "HSE06": -1.18}, {"member": "n = 2 (Zr30Cd2O62)", "r²SCAN": -1.05, "PBEsol": -1.17, "LDA": -1.41, "HSE06": -0.96}, {"member": "n = 3 (Zr29Cd3O61)", "note": "In every method the polar cell lies 30 to 31% of the way from the pure phase to the tetragonal phase, so its piezoelectric constants can be far from an undistorted one's. The polar phase's ions don't respond linearly to fields of ±1 MV/cm in r²SCAN+rVV10, so its linear values may hold only for much smaller ones.", "r²SCAN": 0.7, "PBEsol": 0.63, "HSE06": 0.78}]}, {"quantity": "the polar phase's d33 with its plane clamped, in pm/V", "methods_and_checks": ["DFT, for one domain at 0 K, from structures that the learned potential PET-MAD proposed. Each functional has its own relaxations. Signs are for an axis along the polarisation, as counted from the fluorite structure. This quantity wasn't checked against measurements in HfO2 or ZrO2."], "members": [{"member": "n = 0 (Zr32O64)", "r²SCAN+rVV10": -4.43, "r²SCAN": -3.9, "PBEsol": -4.29, "LDA": -4.76, "HSE06": -3.56}, {"member": "n = 1 (Zr31CdO63)", "r²SCAN+rVV10": -3.96, "r²SCAN": -3.39, "PBEsol": -3.81, "LDA": -4.33, "HSE06": -3.05}, {"member": "n = 2 (Zr30Cd2O62)", "r²SCAN": -2.91, "PBEsol": -3.37, "LDA": -3.94, "HSE06": -2.57}, {"member": "n = 3 (Zr29Cd3O61)", "note": "In every method the polar cell lies 30 to 31% of the way from the pure phase to the tetragonal phase, so its piezoelectric constants can be far from an undistorted one's. The polar phase's ions don't respond linearly to fields of ±1 MV/cm in r²SCAN+rVV10, so its linear values may hold only for much smaller ones.", "r²SCAN": 1.93, "PBEsol": 1.77, "HSE06": 2.14}]}, {"quantity": "the tetragonal phase's mean static permittivity", "methods_and_checks": ["DFT, for one domain at 0 K, from structures that the learned potential PET-MAD proposed. Each functional has its own relaxations. Against measurements, the static permittivity of stress-free cells in r²SCAN+rVV10 had errors of −31 to +145% (8 values) in HfO2 and its alloys and −11 to +27% (6 values) in ZrO2 and its alloys."], "members": [{"member": "n = 0 (Zr32O64)", "r²SCAN+rVV10": 48.7, "r²SCAN": 56.8, "PBEsol": 51.5, "LDA": 40.2, "HSE06": 52.3}, {"member": "n = 1 (Zr31CdO63)", "r²SCAN+rVV10": 46.6, "r²SCAN": 54.4, "PBEsol": 50.2, "LDA": 39.3, "HSE06": 51.8}, {"member": "n = 2 (Zr30Cd2O62)", "note": "In HSE06 the tetragonal cell has distorted with the cell's own period, and only 40% of the Hf and Zr that could have eight bonds keep them. That can halve its permittivity. The other methods are in a less distorted form.", "r²SCAN+rVV10": 45.3, "r²SCAN": 50.2, "PBEsol": 47.1, "LDA": 38.8, "HSE06": 39.1}, {"member": "n = 3 (Zr29Cd3O61)", "note": "In r²SCAN+rVV10, r²SCAN, PBEsol and HSE06 the tetragonal cell has distorted with the cell's own period, and only 61 to 66% of the Hf and Zr that could have eight bonds keep them. That can halve its permittivity. The other methods are in a less distorted form.", "r²SCAN+rVV10": 31.8, "r²SCAN": 33.5, "PBEsol": 33.8, "LDA": 33.5, "HSE06": 31.7}], "agreement": {"margin": 0.4, "all methods": {"on_each_member's_sign": {"agree": 4, "disagree": 0}, "on_each_pair's_order": {"agree": 6, "disagree": 0}}, "r²SCAN against r²SCAN+rVV10": {"on_each_member's_sign": {"agree": 4, "disagree": 0}, "on_each_pair's_order": {"agree": 6, "disagree": 0}, "mean_difference": 5.62, "mean_absolute_difference_as_percent_of_the_mean_size": 13.1, "mean_absolute_difference_in_changes_between_members_as_percent_of_their_mean_size": 42.5}, "PBEsol against r²SCAN+rVV10": {"on_each_member's_sign": {"agree": 4, "disagree": 0}, "on_each_pair's_order": {"agree": 6, "disagree": 0}, "mean_difference": 2.55, "mean_absolute_difference_as_percent_of_the_mean_size": 5.9, "mean_absolute_difference_in_changes_between_members_as_percent_of_their_mean_size": 11.9}, "LDA against r²SCAN+rVV10": {"on_each_member's_sign": {"agree": 4, "disagree": 0}, "on_each_pair's_order": {"agree": 6, "disagree": 0}, "mean_difference": -5.15, "mean_absolute_difference_as_percent_of_the_mean_size": 13.9, "mean_absolute_difference_in_changes_between_members_as_percent_of_their_mean_size": 60.4}, "HSE06 against r²SCAN+rVV10": {"on_each_member's_sign": {"agree": 4, "disagree": 0}, "on_each_pair's_order": {"agree": 6, "disagree": 0}, "mean_difference": 0.625, "mean_absolute_difference_as_percent_of_the_mean_size": 8.8, "mean_absolute_difference_in_changes_between_members_as_percent_of_their_mean_size": 72.9}}}, {"quantity": "the monoclinic phase's mean static permittivity", "methods_and_checks": ["DFT, for one domain at 0 K, from structures that the learned potential PET-MAD proposed. Each functional has its own relaxations. Against measurements, the static permittivity of stress-free cells in r²SCAN+rVV10 had errors of −31 to +145% (8 values) in HfO2 and its alloys and −11 to +27% (6 values) in ZrO2 and its alloys."], "members": [{"member": "n = 0 (Zr32O64)", "r²SCAN+rVV10": 19.8, "r²SCAN": 20.1, "PBEsol": 20.6, "LDA": 19.5, "HSE06": 19.2}, {"member": "n = 1 (Zr31CdO63)", "r²SCAN+rVV10": 19.6, "r²SCAN": 19.9, "PBEsol": 20.4, "LDA": 19.3, "HSE06": 19.2}, {"member": "n = 2 (Zr30Cd2O62)", "r²SCAN+rVV10": 19.3, "r²SCAN": 19.8, "PBEsol": 20.2, "LDA": 19.0, "HSE06": 19.1}, {"member": "n = 3 (Zr29Cd3O61)", "r²SCAN+rVV10": 19.9, "r²SCAN": 20.4, "PBEsol": 20.9, "LDA": 19.6, "HSE06": 19.9}], "agreement": {"margin": 0.2, "all methods": {"on_each_member's_sign": {"agree": 4, "disagree": 0}, "on_each_pair's_order": {"agree": 2, "disagree": 0, "too_close_to_tell": 4}}, "r²SCAN against r²SCAN+rVV10": {"on_each_member's_sign": {"agree": 4, "disagree": 0}, "on_each_pair's_order": {"agree": 3, "disagree": 0, "too_close_to_tell": 3}, "mean_difference": 0.4, "mean_absolute_difference_as_percent_of_the_mean_size": 2.0, "mean_absolute_difference_in_changes_between_members_as_percent_of_their_mean_size": 40.0}, "PBEsol against r²SCAN+rVV10": {"on_each_member's_sign": {"agree": 4, "disagree": 0}, "on_each_pair's_order": {"agree": 3, "disagree": 0, "too_close_to_tell": 3}, "mean_difference": 0.875, "mean_absolute_difference_as_percent_of_the_mean_size": 4.5, "mean_absolute_difference_in_changes_between_members_as_percent_of_their_mean_size": 35.0}, "LDA against r²SCAN+rVV10": {"on_each_member's_sign": {"agree": 4, "disagree": 0}, "on_each_pair's_order": {"agree": 4, "disagree": 0, "too_close_to_tell": 2}, "mean_difference": -0.3, "mean_absolute_difference_as_percent_of_the_mean_size": 1.5, "mean_absolute_difference_in_changes_between_members_as_percent_of_their_mean_size": 0.0}, "HSE06 against r²SCAN+rVV10": {"on_each_member's_sign": {"agree": 4, "disagree": 0}, "on_each_pair's_order": {"agree": 2, "disagree": 0, "too_close_to_tell": 4}, "mean_difference": -0.3, "mean_absolute_difference_as_percent_of_the_mean_size": 1.5, "mean_absolute_difference_in_changes_between_members_as_percent_of_their_mean_size": 100.0}}}]}